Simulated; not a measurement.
{"formula": "Ti3NiIr2Al3", "space_group": "P-62m", "property": "optical response and colour of a metal", "method": {"name": "r²SCAN", "program": "dft", "known_error": "In our tests on 21 metals, its reflectance near 633 nm missed the measured one by 4 percentage points in the median, but by 19 to 28 in copper, TiN and AuAl₂, and in an earlier test by 38 in VN."}, "notes": ["The spectrum is that of independent particles, without local fields or spin–orbit coupling. The free electrons' damping isn't calculated, but taken as 0.1 eV. The transitions between bands are smeared by 0.1 eV, and their lifetimes, which would smooth peaks and dips, are left out.", "A reflectance is a flat surface's at normal incidence, and the colour is that of its mirror reflection in daylight. They and ε are means over polarisations. The film is free-standing and has that mean ε, and the sunlight is AM1.5G. The sphere is far smaller than the wavelength, and a value for a range is a mean over photon energy. The dip is the lowest clear local minimum from 390 to 750 nm, and its place is only rough.", "The lowest plasmon is taken as the first energy at which ε₁ rises through zero with an ε₂ under 2, or under 5 if that zero is sharp. The strongest peak of energy loss can lie far higher. Over 8 eV ε₁ often grazes zero, so the plasmon can be many eV wide, and another zero could have counted. Its energy hasn't been tested against measurement."], "structure": {"cell": {"a": 7.113, "c": 3.019}, "sites": [["Ti", "3f", 0.391, 0, 0], ["Ni", "1a", 0, 0, 0], ["Ir", "2d", "1/3", "2/3", 0.5], ["Al", "3g", 0.7368, 0, 0.5]], "relaxed_in": "r²SCAN", "starting_structure": "a calculated one from the Open Quantum Materials Database"}, "values": {"unscreened_plasma_energy_of_free_electrons_eV": 1.4, "least_unscreened_plasma_energy_over_polarisations_eV": 0.89, "polarisation_of_plasmon_and_onset": "along c", "lowest_plasmon_eV": 16.53, "interband_onset_eV": null, "reflectance_percent": {"450 nm": 55, "550 nm": 53, "633 nm": 57, "650 nm": 59}, "permittivity_at_633_nm": {"ε1": 1.7, "ε2": 27}, "dip_in_reflectance": {"wavelength_nm": 400, "reflectance_percent": 48}, "interband_ε2": {"0.5 eV": 6.1, "0.75 eV": 19, "1 eV": 45, "1.25 eV": 44, "1.5 eV": 37, "2 eV": 26, "3 eV": 17, "5 eV": 11}, "colour_CIELAB": {"L*": 78, "a*": 4, "b*": -1, "C*": 4}, "sunlight_absorbed_by_an_opaque_piece_percent": 42, "daylight_through_a_10_nm_film_percent": 19, "width_of_hyperbolic_range_eV": 0.0, "absorption_of_a_small_sphere_in_water_um2_per_um3": {"400 to 700 nm": 11, "700 to 1350 nm": 2.8}, "mean_interband_ε2_from_800_to_2500_nm": 33}, "ground_state": {"method": "r²SCAN", "program": "dft", "energy_above_hull_meV_per_atom": 21, "magnetic_order": "none"}, "notes_on_the_results": {"notes": ["The free electrons' plasma energy is 1.40 eV (0.9 across c and 2.1 along c). The plasmon is given for light polarised along c, where the crystal conducts best. That polarisation's ε₁ first rises through zero at 0.31 eV, but with an ε₂ of 16 that is too damped to count as a plasmon. The lowest zero that is sharp, or has little loss, is the plasmon at 16.53 eV.", "Up to 8 eV, the mean ε₂ of the transitions between bands has a local peak of 55 at 1.1 eV. For light polarised along c, the ε₂ of the transitions between bands is already over 1 at 0.3 eV, the lowest energy that is looked at, so no onset is given. A clear window, in which it stays under 1 just above the plasmon, is looked for only where the plasmon lies under 5 eV.", "The absorption of a small sphere of it in water has no strong, clear peak between 0.5 and 5 eV, but rises to 51 μm² per μm³ by 5 eV. The sphere's plasmon needs ε₁ near −3.5 and a small ε₂.", "From 3.55 eV to 4.23 eV, ε₁ is negative for one polarisation and positive for another, and that is the widest of several such stretches. But to count as hyperbolic it has to be larger in size than ε₂ in both, and no such range is 0.05 eV wide. Within that stretch it comes nearest at 4.04 eV, where ε is 1.6 + 14i across c and −6.6 + 15i along c."]}, "run_times": {"this_property": ["r²SCAN single point with independent-particle optics (9 atoms, 504 k-points, 120 bands, k·p interpolation between the k-points): 92 s on 4 vCPUs (AMD EPYC)."]}}